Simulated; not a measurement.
{"formula": "KAg2PS4", "space_group": "I-42m", "property": "a U for most anions' p and metals' d shells, and the gap", "method": {"name": "ACBN0, starting from the crystal as relaxed in r²SCAN", "program": "Octopus 16.4; Quantum ESPRESSO 7.5", "run_in": "PBEsol+U by ACBN0", "as_run": ["Octopus calculated a U, less its J, for each shell below, from its own orbitals and occupations by ACBN0, self-consistently in PBEsol, without spin or spin–orbit coupling and with no atom moved."], "by_quantity": ["band gap: PBEsol with ACBN0's U's"], "in_general": "ACBN0 gives most anions' p shells and most metals' filled or filling d shells a U, from their Hartree–Fock energy, self-consistently in PBEsol without spin–orbit coupling. Its orbitals aren't orthogonalised, which can change gaps by 1 eV. A magnet starts from its ground state's order, and its orbitals' states aren't searched. On 67 crystals, four magnetic, our tests missed measured gaps by 0.5 eV on average, and by up to 2.4. Octopus calculates the U's and the bands, and Quantum ESPRESSO checks the gap with the same U's. Our own scripts read the gaps from them."}, "notes": ["Octopus calculated a U, less its J, for each shell below, from its own orbitals and occupations by ACBN0, self-consistently in PBEsol, without spin or spin–orbit coupling and with no atom moved.", "The band edges were sought on the k-mesh, and at the ground state's own edges and nearest valleys."], "structure": {"cell": {"a": 6.632, "c": 8.247}, "sites": [["K", "2a", 0, 0, 0], ["Ag", "4d", 0, 0.5, 0.25], ["P", "2b", 0, 0, 0.5], ["S", "8i", 0.1813, 0.1813, 0.3601]], "relaxed_in": "r²SCAN", "starting_structure": "a measured one from the Crystallography Open Database"}, "values": {"band_gap_by_ACBN0_in_eV": 1.85, "mean_U_of_the_most_electronegative_anion's_p_shell_by_ACBN0_in_eV": 2.3}, "notes_on_the_results": {"notes": ["Hubbard U: Ag 4d 6.36, P 3p 0.21 and S 3p 2.26 eV. No other shell gets one. A state counts towards a U by its share on that shell, so the U is smaller, often by half, where the shell's band mixes with another.", "Band gap: those U's give 1.85 eV (Quantum ESPRESSO, which checks it, gives 1.86 eV). It is indirect, and the least direct one is 2.28 eV. In plain PBEsol, on the same structure, the gap is 1.02 eV."]}, "run_times": {"this_calculation": ["Octopus, PBEsol ACBN0 self-consistent DFT+U ground state with a second run without U (8 atoms, 4×4×4 k-mesh, 38×38×38 real-space grid): 15 min on 16 vCPUs (AMD EPYC)."]}}